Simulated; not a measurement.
{"formula": "Hf3Ge", "space_group": "P4_2/n", "property": "orbital make-up of the electronic states", "method": {"name": "r²SCAN, with Löwdin's projections of the states", "program": "our DFT code", "known_error": "In our tests on 61 crystals, our DFT code and VASP agreed within 0.05 eV on a centre and 1 point on a share nine times in ten, but another choice of orbitals often changes a share by 10 to 60% of itself, and typically moves a centre by 0.1 eV, or by 0.3 for an early metal's d and 0.7 for a metal's p."}, "notes": ["Our DFT code projects the states on free atoms' orbitals, made orthogonal by Löwdin's method, and our own script averages over energy, so counts and shares are approximate.", "A shell's centre is the mean energy of the middle 80% of its filled states, over all its element's atoms, and its marks are the means around their 10% and 90% points. Its count includes its share of the bonds, so a formally empty shell has one too.", "Energies are from the Fermi level, and states are counted down to −17 eV. A shell may have gaps between its marks, so its centre is a mean and needn't be a level. Weight in a distant band can pull a mark far out, and the centre too.", "Densities of states are of both spins, and are converged to about 5%, except beside narrow peaks and in dips. Those at the Fermi level are averaged over about 0.1 eV, so beside a steep edge they take in its tail.", "The rest of the states lies in shells that aren't named, such as most elements' outer s, or in no orbital, as between the atoms. Most metals' empty p shells aren't projected on, so their neighbours' counts and shares take in part of that weight.", "These states are calculated without spin–orbit coupling, which would split Hf 5d."], "values": {"filled_shells": {"Hf 5d": {"electrons_per_atom": 3.0, "centre_eV": -1.59, "lower_mark_eV": -4.9, "upper_mark_eV": -0.3}, "Ge 4s": {"electrons_per_atom": 1.3, "centre_eV": -9.26, "lower_mark_eV": -10.0, "upper_mark_eV": -6.3}, "Ge 4p": {"electrons_per_atom": 3.1, "centre_eV": -3.12, "lower_mark_eV": -5.1, "upper_mark_eV": -1.2}}, "states_at_the_fermi_level_per_eV_per_atom": 0.76, "mean_states_per_eV_per_atom_in_ranges_from_the_fermi_level": {"−1.5 to 0 eV": 1.02, "−0.3 to 0 eV": 0.95, "0 to 0.3 eV": 0.7, "0 to 1.5 eV": 0.62}, "shares_at_the_fermi_level_percent": {"Hf 5d": 85, "Ge 4p": 5, "Ge 4s": 1, "the rest": 9}, "states_at_the_fermi_level_per_eV_per_atom_of_its_element": {"Hf 5d": 0.86, "Ge 4s": 0.016, "Ge 4p": 0.15}}, "structure": {"origin_choice": 2, "cell": {"a": 10.936, "c": 5.417}, "sites": [["Hf", "8g", 0.034, 0.5686, 0.2446], ["Hf", "8g", 0.1096, 0.2224, 0.0284], ["Hf", "8g", 0.1428, 0.6677, 0.7242], ["Ge", "8g", 0.0463, 0.2087, 0.5359]], "relaxed_in": "r²SCAN", "starting_structure": "a calculated one from the Materials Project"}, "ground_state": {"method": "r²SCAN", "program": "our DFT code", "energy_above_hull_meV_per_atom": 19, "magnetic_order": "none"}, "notes_on_the_results": {"notes": ["Within 1.5 eV of the Fermi level the density of states, per eV and atom and averaged over about 0.1 eV, is highest (1.25) at −0.65 eV. It stays above half of that from −1.43 to +0.23 eV. Within 1.5 eV of the Fermi level it is lowest (0.41) at +1.40 eV."]}, "run_times": {"this_property": ["Our DFT code, r²SCAN single point with density of states (32 atoms, 112 k-points, 432-point k-mesh for the density of states): 4.6 min on 16 vCPUs (AMD EPYC)."]}}